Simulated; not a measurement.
{"formula": "Rb5AuI4", "space_group": "I4/mmm", "property": "relaxed structure and formation energy", "method": {"name": "r²SCAN+rVV10", "program": "our DFT code"}, "notes": ["A learned potential took the relaxation's first steps, and DFT finished it. No distortion of lower symmetry was looked for, except any that an order of spins or orbitals brings, so the crystal may be unstable against one.", "The values with spin–orbit coupling rest on a further run, with no atom moved. All the others leave it out. In our tests on six compounds, our DFT code and VASP differed by 0.01 eV per atom on average in the coupling's effect on the formation energy.", "The hull is built from a list of measured and predicted phases of these elements, in the same method. Most of those were relaxed by a learned potential and then loosely by DFT, which in a few left the potential's cell as it was.", "In our tests the cohesive energies of 22 transition metals missed by 0.4 eV per atom on average, and a compound carries its elements' errors in proportion.", "A label such as Rb1 counts that element's sites, in the structure's order.", "The formation energy is relative to bcc Rb, fcc Au and solid I₂.", "Our list of phases has no other structure of this formula, so none was compared.", "In our tests on compounds of Rh, Ir, Pd, Pt or Au with oxygen or a halogen, the gap in r²SCAN+rVV10 was typically 30 to 50% narrower than HSE06's, which may itself be too wide."], "values": {"formation_energy_eV_per_atom": -1.391, "energy_above_hull_meV_per_atom": 29, "cohesive_energy_eV_per_atom": 2.77, "band_gap_eV": 3.28, "gap_is_direct": true, "least_direct_gap_eV": 3.28, "density_g_per_cm3": 3.98, "volume_Å3_per_atom": 47.23, "magnetic_order": "none", "formation_energy_with_spin_orbit_eV_per_atom": -1.366, "band_gap_with_spin_orbit_eV": 3.19, "least_direct_gap_with_spin_orbit_eV": 3.19, "dimensions_of_bonding": 3, "is_polar": false, "nearest_neighbours_Å": {"Rb–Au": 3.49, "Rb–I": 3.58}, "neighbours": {"Rb1": "2 I at 3.58 Å and 4 Au at 3.62 Å", "Rb2": "6 I (4 at 3.62, 1 at 3.64 and 1 at 3.66 Å) [RbI₆ octahedron]", "Rb3": "1 Au at 3.49 Å and 5 I (4 at 3.62 and 1 at 3.68 Å)", "Au": "6 Rb (2 at 3.49 and 4 at 3.62 Å) [octahedron]", "I1": "6 Rb (1 at 3.58, 4 at 3.62 and 1 at 3.64 Å)", "I2": "6 Rb (4 at 3.62, 1 at 3.66 and 1 at 3.68 Å)"}, "lowest_mixture_of_other_formulas": [{"formula": "RbI", "space_group": "Fm-3m", "share_of_atoms": 0.8, "formation_energy_eV_per_atom": -1.71, "structure_is_from": "the Materials Project"}, {"formula": "RbAu", "space_group": "Cmcm", "share_of_atoms": 0.2, "formation_energy_eV_per_atom": -0.26, "structure_is_from": "Alexandria"}], "energy_above_that_mixture_meV_per_atom": 29}, "structure": {"cell": {"a": 5.116, "c": 36.087}, "sites": [["Rb", "2a", 0, 0, 0], ["Rb", "4e", 0, 0, 0.2001], ["Rb", "4e", 0, 0, 0.4034], ["Au", "2b", 0, 0, 0.5], ["I", "4e", 0, 0, 0.0993], ["I", "4e", 0, 0, 0.3014]], "relaxed_in": "r²SCAN+rVV10", "before_relaxation": {"source": "a calculated one from the Alexandria database", "space_group": "I4/mmm", "cell": {"a": 5.248, "c": 37.054}, "sites": [["Rb", "2a", 0, 0, 0], ["Rb", "4e", 0, 0, 0.2], ["Rb", "4e", 0, 0, 0.4024], ["Au", "2b", 0, 0, 0.5], ["I", "4e", 0, 0, 0.0992], ["I", "4e", 0, 0, 0.3008]]}}, "notes_on_the_results": {"notes": ["The RbAu in the mixture lies 20 meV per atom below a measured form, which is in space group Pm-3m (COD 1517938).", "The relaxed crystal is itself among the listed phases, one from Alexandria.", "No moments survive from a start with parallel spins.", "The band gap is direct, at the zone-boundary point k = (0.5, 0, 0.5). Here k is in the reciprocal axes of the conventional cell."], "on_the_method": {"known_error": "On compounds with a large volume per atom in our tests, it missed measured formation enthalpies by 0.06 eV per atom and volumes by 1.7% on average. Its competing phases and elements may have used any of our builds. Put on one zero, their energies agreed within 0.13 meV per atom in nine of ten, but about one magnetic run in fifty ended in another state."}}, "run_times": {"relaxation_and_ground_state": ["The learned potential PET-MAD, first guess at the structure, which DFT may not use (10 atoms): 15 s on 4 vCPUs (AMD EPYC).", "Our DFT code, r²SCAN+rVV10 single point, 2 runs (10 atoms, 25 k-points): 12 s and 22 s (spin-polarised) on 4 vCPUs (Intel Xeon).", "Our DFT code, r²SCAN+rVV10 relaxation (10 atoms, 25 k-points, 5 steps): 13 s on 4 vCPUs (Intel Xeon).", "Our DFT code, r²SCAN+rVV10 relaxation (10 atoms, 81 k-points, 2 steps): 10 s on 16 vCPUs (Intel Xeon).", "Our DFT code, r²SCAN+rVV10 single point with band energies (10 atoms, 25 k-points, bands at 30 k-points): 9 s on 16 vCPUs (Intel Xeon).", "Our DFT code, r²SCAN+rVV10 single point with band energies (10 atoms, 25 k-points, bands at 13 k-points): 18 s on 4 vCPUs (Intel Xeon).", "Our DFT code, r²SCAN+rVV10+SOC single point with band energies (10 atoms, 25 k-points, bands at 7 k-points): 12 s on 16 vCPUs (Intel Xeon).", "Together these used 14 vCPU-minutes."]}}